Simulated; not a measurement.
{"formula": "Cs4Au3Tl", "space_group": "Pmm2", "property": "orbital make-up of the electronic states", "method": {"name": "r²SCAN, with Löwdin's projections of the states", "program": "our DFT code", "known_error": "In our tests on 61 crystals, our DFT code and VASP agreed within 0.05 eV on a centre and 1 point on a share nine times in ten, but another choice of orbitals often changes a share by 10 to 60% of itself, and typically moves a centre by 0.1 eV, or by 0.3 for an early metal's d and 0.7 for a metal's p."}, "notes": ["Our DFT code projects the states on free atoms' orbitals, made orthogonal by Löwdin's method, and our own script averages over energy, so counts and shares are approximate.", "A shell's centre is the mean energy of the middle 80% of its filled states, over all its element's atoms, and its marks are the means around their 10% and 90% points. Its count includes its share of the bonds, so a formally empty shell has one too.", "Energies are from the Fermi level, and states are counted down to −12 eV, or −17 for Cs 5p, Tl 6s and Tl 6p. A shell may have gaps between its marks, so its centre is a mean and needn't be a level. Weight in a distant band can pull a mark far out, and the centre too.", "Densities of states are of both spins, and are converged to about 5%, except beside narrow peaks and in dips. Those at the Fermi level are averaged over about 0.1 eV, so beside a steep edge they take in its tail.", "The empty d shell of Cs isn't projected on, though those of Ca, Sr and Ba are. So the other atoms' figures take in part of that weight, and can read up to about a fifth higher than they would beside one of those three.", "These states are calculated without spin–orbit coupling, which would split Au 5d, Cs 5p and Tl 6p."], "caution": "Some of these results are doubtful; see the notes after them.", "structure": {"cell": {"a": 4.992, "b": 5.196, "c": 13.383}, "sites": [["Cs", "1a", 0, 0, 0], ["Cs", "1b", 0, 0.5, 0.4789], ["Cs", "1c", 0.5, 0, 0.6787], ["Cs", "1d", 0.5, 0.5, 0.2172], ["Au", "1a", 0, 0, 0.2886], ["Au", "1b", 0, 0.5, 0.7902], ["Au", "1c", 0.5, 0, 0.4041], ["Tl", "1d", 0.5, 0.5, 0.892]], "relaxed_in": "r²SCAN", "starting_structure": "a calculated one from the Alexandria database"}, "values": {"filled_shells": {"Cs 5p": {"electrons_per_atom": 6.0, "centre_eV": -10.39, "lower_mark_eV": -10.7, "upper_mark_eV": -10.2}, "Au 5d": {"electrons_per_atom": 9.9, "centre_eV": -3.92, "lower_mark_eV": -4.5, "upper_mark_eV": -3.1}, "Tl 6s": {"electrons_per_atom": 1.8, "centre_eV": -6.62, "lower_mark_eV": -7.6, "upper_mark_eV": -2.8}, "Tl 6p": {"electrons_per_atom": 2.2, "centre_eV": -1.51, "lower_mark_eV": -6.0, "upper_mark_eV": -0.1}}, "states_at_the_fermi_level_per_eV_per_atom": 0.38, "mean_states_per_eV_per_atom_in_ranges_from_the_fermi_level": {"−1.5 to 0 eV": 0.27, "−0.3 to 0 eV": 0.39, "0 to 0.3 eV": 0.4, "0 to 1.5 eV": 0.57}, "shares_at_the_fermi_level_percent": {"Tl 6p": 56, "Au 5d": 2, "Tl 6s": 1, "the rest": 41}, "states_at_the_fermi_level_per_eV_per_atom_of_its_element": {"Au 5d": 0.025, "Tl 6s": 0.033, "Tl 6p": 1.7}}, "ground_state": {"method": "r²SCAN", "program": "our DFT code", "energy_above_hull_meV_per_atom": 47, "magnetic_order": "none"}, "notes_on_the_results": {"notes": ["Within 1.5 eV of the Fermi level the density of states, per eV and atom and averaged over about 0.1 eV, is highest (0.76) at +1.15 eV. Within 1.5 eV of the Fermi level it is lowest (0.023) at −0.90 eV.", "The rest of the states lies in shells that aren't named, such as most elements' outer s, or in no orbital, as between the atoms. At the Fermi level it is so large that the named shells are a poor description. Most metals' empty p shells aren't projected on, so their neighbours' counts and shares take in part of that weight.", "The remaining notes are on the crystal's structure and ground state.", "Spin–orbit coupling takes the ground state's density of states at the Fermi level from 0.38 to 0.30 per eV per atom."]}, "run_times": {"this_property": ["Our DFT code, r²SCAN single point with density of states (8 atoms, 147 k-points, 845-point k-mesh for the density of states): 47 s on 16 vCPUs (Intel Xeon)."]}}